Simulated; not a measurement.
{"formula": "NaErO2", "space_group": "C2/c", "property": "point defect", "of": {"defect": "Cr on Er's site", "site": ["Er", "4e", 0, 0.3067, 0.25]}, "method": {"name": "HSE06 supercell at one k-point, with the atoms held where r²SCAN left them after a search in PBEsol, and corrected for its size", "program": "VASP 6.6.1, with our DFT code for the band gap and the permittivities, and pydefect 0.10.1 for the correction", "known_error": "Twelve levels of V to Ni in five semiconductors, none an oxide or halide, lay 0.2 eV too near the valence band on average and up to 0.75."}, "notes": ["Only the nearest neighbours are listed, so longer bonds may be left out.", "The remaining notes are on the crystal's structure and ground state.", "Er is calculated as trivalent, with its 4f electrons held in the core, so their moment and levels are left out. Its PAW file is pslibrary's, regenerated with an added f projector that was set by agreement with VASP.", "The gap in r²SCAN is usually too narrow, but the 4f levels that are left out, above all Pr's and Tb's, can really lie inside a wide gap, and make the real one narrower still."], "caution": "Some of these results are doubtful; see the notes after them.", "structure": {"cell": {"a": 6.565, "b": 13.037, "c": 5.847, "beta": 122.92}, "sites": [["Na", "4e", 0, 0.0557, 0.25], ["Na", "4e", 0, 0.8198, 0.25], ["Er", "4e", 0, 0.3067, 0.25], ["Er", "4e", 0, 0.5672, 0.25], ["O", "8f", 0.2056, 0.4365, 0.2082], ["O", "8f", 0.2296, 0.3119, 0.7099]], "relaxed_in": "r²SCAN", "starting_structure": "a measured one from the Crystallography Open Database"}, "values": {"host_band_gap_eV": 5.87, "stable_charges": [2, 1, 0, -1], "transition_levels": [{"charges": "+2/+1", "above_valence_band_eV": 0.64, "below_conduction_band_eV": 5.24}, {"charges": "+1/0", "above_valence_band_eV": 1.46, "below_conduction_band_eV": 4.42}, {"charges": "0/-1", "above_valence_band_eV": 4.22, "below_conduction_band_eV": 1.65}]}, "ground_state": {"method": "r²SCAN", "program": "our DFT code", "energy_above_hull_meV_per_atom": 0, "magnetic_order_without_4f_moments": "none"}, "notes_on_the_results": {"notes": ["Charges from +3 to −3 were calculated, in a supercell of 64 atoms whose images lie 9.8 Å apart. There, at one mean-value k-point, away from Γ, VASP relaxed 48 defect structures with PBEsol, and then, with r²SCAN, the best at each charge that the defect held. A relaxation stops, often at its first step in the second functional, once it is predicted to gain under 4 meV more in the first or 8 meV in the second, and that gain is counted. One that runs out of steps may have up to 50 meV left. The size correction (after Kumagai and Oba) uses a static permittivity of 10.8 to 19.1 by axis. Of two sites it is on the one that is lowest at a charge of +3, by 0.30 eV in PBEsol. Its other charges were started only there, and on another site its levels may differ.", "VASP then ran HSE06 on seven of the defect's structures and on the perfect cell, with the atoms held. Those are the states that were stable in r²SCAN or might become so, with any other spin that lay lowest in PBEsol but that neither of the two could hold, and the hybrid hasn't tested any other charge. The valence-band top is the perfect cell's highest level, moved by r²SCAN's step from its k-point to the true top, and the gap of 5.9 eV is HSE06's by our DFT code. The 4f electrons of Er are held in the core, so any band edge, level or trapping that they would bring is left out.", "As the Fermi level rises through the gap, the defect's charge goes from +2 to +1, then 0, then −1. (+2/+1) lies 0.64 eV above the valence-band top and 5.24 eV below the conduction-band bottom. (+1/0) lies 1.46 eV above the valence-band top and 4.42 eV below the conduction-band bottom. (0/−1) lies 4.22 eV above the valence-band top and 1.65 eV below the conduction-band bottom.", "Counting from the valence-band top, the study from r²SCAN's energies, in the same gap, has (+3/+2) at 0.55 eV; (+2/+1) at 1.12 eV; (+1/0) at 1.81 eV; (0/−1) at 4.53 eV; (−1/−2) at 5.72 eV.", "At a charge of +2, with one unpaired electron and 84% of the atoms' spin on one Cr, it has 6 O at 1.77 to 2.11 Å, where Er had 6 O at 2.26 Å. At a charge of +1, with two unpaired electrons and 93% of the atoms' spin on one Cr, it has 6 O at 1.89 to 2.26 Å, where Er had 6 O at 2.26 Å. At a charge of 0, with three unpaired electrons and 98% of the atoms' spin on one Cr, it has 6 O at 2.05 to 2.25 Å, where Er had 6 O at 2.26 Å. At a charge of −1, with four unpaired electrons and 97% of the atoms' spin on one Cr, it has 6 O at 2.08 to 2.53 Å, where Er had 6 O at 2.26 Å.", "In HSE06 some of the charge is in a band at a charge of −3, so that state is left out.", "At a charge of +3, HSE06 leaves a force of 0.8 eV/Å, net of any in the perfect cell, on an atom of a localised state that misses being stable by 0.19 eV, so that state might gain up to some tenths of an eV by relaxing.", "At a charge of +1 and −1 at least one starting structure didn't settle, or rearranged the whole cell, and is left out. Where Cr has a partly filled d or f shell, its levels are less sure, since its structures and spins come from semilocal functionals, and a hybrid too can misplace such a shell.", "HSE06 often makes so wide a gap too narrow, by a few tenths of an eV or, in the widest, by over 2 eV, so levels may lie further from one edge or both than is given, and one just inside the true gap may be missed."]}, "run_times": {"this_property": ["Our DFT code, r²SCAN single point (16 atoms, 48 k-points): 14 s on 4 vCPUs (AMD EPYC).", "Our DFT code, HSE06 single point with band energies (16 atoms, 36 k-points, bands at 2 k-points): 74 s on 16 vCPUs (AMD EPYC).", "Our DFT code, r²SCAN single point with band energies (16 atoms, 90 k-points, bands at 4 k-points): 19 s on 4 vCPUs (AMD EPYC).", "Our DFT code, r²SCAN DFPT Γ-point phonons, permittivity and Born charges with their ground state (16 atoms, 48 k-points, 576-point k-mesh for the field's response in a reduced basis): 6.7 min on 16 vCPUs (AMD EPYC).", "pydefect, finite-size charge corrections, 46 runs: 2 to 3 s each on 4 vCPUs, summing to 99 s.", "Its runs, timed or not, include those on the perfect crystal, and the semilocal search for the defect's structures."]}}